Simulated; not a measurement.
{"material": "amorphous Al₅₁Si₄₉ oxynitride with 43% N", "nominal_atomic_percent": {"Al": 20.93, "N": 25.35, "O": 33.6, "Si": 20.11}, "how_its_cells_were_made": "The learned potential PET-MAD-S 1.6 cooled 6 melts of about 100 atoms (starting temperature 3900 to 4300 K) at 86 to 95 K/ps, with its pressure corrected to DFT's, to 45% of their starting temperature, and then to 300 K in a few ps. VASP, in r²SCAN+rVV10 without spin, then relaxed each glass's atoms and volume at 0 K. Springs kept the hot anions from pairing. So fast a quench leaves more disorder than a real glass has, and the composition may really crystallise or unmix.", "cells": 6, "density": {"method": "The volume that VASP's r²SCAN+rVV10 gave after the learned potential's quench.", "known_error": "It was 4% from the measured density (root mean square) in 45 oxide glasses and dense films.", "g_per_cm3": 2.92}, "thermal_conductivity": {"method": "Calculated by the harmonic theory of Allen and Feldman, in r²SCAN+rVV10 without spin, by our plane-wave PAW DFT code. That relaxed each cell's atoms again at its volume, to 0.003 eV/Å, and found its force constants by perturbation theory, at 500 eV and Γ. They were interpolated to 4×4×4 wavevectors, with the long-ranged forces of the Born charges. A mode's diffusivity sums its couplings to the others by the heat flux, and we gave that sum's delta function a Gaussian's standard deviation of 1.6 to 1.7 meV, which is four spacings of the lower half of the modes. The modes have Bose–Einstein statistics, and the structure is frozen at every temperature. Anharmonicity, the long free paths of sound waves, any electrons' heat and a film's interfaces are left out.", "known_error": "It usually reads low, and it failed its check on films. For about 55 bulk oxide glasses at room temperature, it gave a median 0.8 of the measured value, and 0.65 to 1.1 for eight in ten. About a quarter of those were measured as diffusivities, which we multiplied by our own heat capacities. For 19 oxide and nitride films the median was 0.8 too, but that range was 0.5 to 1.6, and it predicted the changes between one laboratory's films no better than assuming none. In–Zn and In–Ga–Zn oxides read 0.45 to 0.75, and no oxide of Hf or Zr could be checked. Other temperatures are nearly unchecked, and the cold values can be much lower still, as Si₃N₄'s was at 100 K.", "numerical_tests": "In tests on three to fourteen oxide cells each, other k-points, a higher cutoff or HSE06 moved the value at 300 K by under 2%. Twice the atoms moved Al₂O₃'s by 2%, and SiO₂'s by −1 ± 8%. VASP's force constants, with our own sum, agreed within 3% in two cells.", "cautions": ["Some of these results are doubtful; see the notes after them."], "at_300_k_w_per_m_k": 1.29, "its_standard_error_over_the_cells": 0.03, "by_cell_at_300_k_w_per_m_k": {"1": 1.27, "2": 1.25, "3": 1.3, "4": 1.32, "5": 1.42, "6": 1.19}, "thermal_diffusivity_at_300_k_mm2_per_s": 0.597, "by_temperature_w_per_m_k": {"100 K": 0.503, "150 K": 0.79, "200 K": 1.01, "250 K": 1.17, "300 K": 1.29, "400 K": 1.45, "500 K": 1.55, "600 K": 1.61}, "notes_on_the_results": {"cautions": ["In cells 1, 3, 4 and 5, halving or doubling the Gaussian changes the value at 100 K by 12 to 17%."]}}, "minimum_thermal_conductivity": {"method": "Cahill and Pohl's formula, for comparison, with the speeds of sound from Voigt's averages of VASP's r²SCAN+rVV10 elastic constants. For those a learned potential proposed how the ions follow a strain.", "known_error": "For about 75 oxides and nitrides, the value at 300 K was a median 1.0 times the measured one, and 0.7 to 1.6 for eight in ten. Such cells' Young's moduli average about a fifth under the measured ones, so the speeds are probably a tenth low.", "longitudinal_and_transverse_speeds_km_per_s": [8.63, 4.86], "at_300_k_w_per_m_k": 1.5, "at_high_temperature_w_per_m_k": 2.0}, "thermodynamics": {"method": "Our harmonic sums over the same r²SCAN+rVV10 modes of our DFT code, at constant volume.", "known_error": "They weren't checked against measurements. They leave out anharmonicity, expansion, the glass transition and the configurational entropy.", "heat_capacity_j_per_g_k": {"100 K": 0.205, "150 K": 0.368, "200 K": 0.514, "250 K": 0.638, "300 K": 0.741, "400 K": 0.89, "500 K": 0.985, "600 K": 1.05}, "vibrational_entropy_at_300_k_j_per_k_and_mole_of_atoms": 12.0, "zero_point_energy_mev_per_atom": 101.0}, "vibrations": {"method": "Our sums over the same harmonic r²SCAN+rVV10 modes and Allen–Feldman diffusivities of our DFT code, with the cells pooled. A participation ratio is 1 where all atoms share a mode's energy equally.", "known_error": "They weren't checked against measurements. In four cells of various glasses, VASP's wavenumbers agreed within about 5 cm⁻¹ (root mean square). So small a cell describes the lowest band poorly, and overstates a localised mode's participation ratio.", "columns": ["per cent of the modes", "their mean diffusivity in mm²/s", "per cent of the conductivity at 300 K", "their mean participation ratio at Γ", "per cent of the infrared intensity at Γ, by the Born charges of every cell"], "by_wavenumber_per_cm": {"0 to 100": [1.8, 1.716, 8.4, 0.31, 0.1], "100 to 200": [9.6, 0.852, 21.8, 0.46, 1.2], "200 to 300": [13.5, 0.708, 23.7, 0.47, 2.6], "300 to 400": [13.8, 0.607, 18.6, 0.48, 5.2], "400 to 500": [11.6, 0.505, 11.3, 0.46, 7.8], "500 to 600": [9.9, 0.429, 6.9, 0.41, 9.0], "600 to 700": [9.9, 0.333, 4.4, 0.36, 13.2], "700 to 800": [8.2, 0.248, 2.1, 0.28, 16.0], "800 to 900": [6.9, 0.216, 1.2, 0.2, 16.3], "900 to 1000": [6.2, 0.213, 0.8, 0.16, 12.5], "1000 to 1100": [5.7, 0.225, 0.6, 0.14, 11.6], "1100 to 1200": [2.6, 0.214, 0.2, 0.08, 4.2], "1200 to 1300": [0.2, 0.025, 0.0, 0.02, 0.5]}}, "dielectric_response": {"method": "Perturbation theory in r²SCAN+rVV10 by our DFT code, on a shifted 2×2×2 mesh, with the ions' part from the harmonic modes at Γ. One soft mode can dominate that part in a cell, so these are medians over every cell.", "known_error": "These weren't themselves checked against measurements. In 356 oxide cells both constants were a median 2% above those of a method in VASP, whose static constant erred by about 25% against measured oxides. That one was 1.6 to 1.8 times too high for five of nine films with much La or Zr, and only 0.4 to 0.6 of the four highest measured constants, those of Nb₂O₅, SrTa₂O₆, LaLuO₃ and a bismuth borate.", "electronic_dielectric_constant": 3.2, "static_dielectric_constant": 7.59, "mean_born_charges_e": {"Al": 2.75, "N": -2.23, "O": -1.91, "Si": 3.17}}, "run_times": ["r²SCAN+rVV10 relaxation, perturbation theory with a field and Allen–Feldman sums in our DFT code, 6 runs (100 to 102 atoms): 286 to 372 s each on 16 vCPUs (AMD EPYC)."]}